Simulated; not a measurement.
{"formula": "Ac3CoO6", "space_group": "Cmc2_1", "property": "electric field gradients and quadrupole couplings", "method": {"name": "r²SCAN+U (U = 2.3 eV on Co)", "program": "dft", "known_error": "In our tests on 74 crystals, none a known magnet or with a U, 83 quadrupole couplings lay typically 10% from the measured ones, but small ones can be far off, and in four salts with nearly degenerate d orbitals Fe's Mössbauer splittings were mostly 1.6 to 3 times too large."}, "notes": ["The gradients are for atoms at rest. Vzz is the tensor's principal value of largest size. A coupling is the size of eQVzz/h, for the isotope's tabulated quadrupole moment Q (Stone, IAEA, INDC(NDS)-0833, 2021). A site's number counts its element's sites in the structure's order.", "We haven't compared a gradient at Ac1 and Ac2 with measurement, so the known error doesn't cover it.", "The gradients are those of the magnetic state, whose order, uneven filling of the orbitals or slight distortion can give a site a gradient or an asymmetry that the structure's symmetry forbids. Where it makes a site's atoms differ, the largest is given. An NQR line leaves out the hyperfine field of that order, which would split it.", "The values leave out spin–orbit coupling.", "The remaining notes are on the crystal's structure and ground state.", "In our tests on oxides, the gap in r²SCAN with a U missed measured ones by 0.5 eV on average, and was about as often too wide as too narrow.", "r²SCAN+U can choose the wrong magnetic order, or give one to a crystal that really has none."], "caution": "Some of these results are doubtful; see the notes after them.", "values": {"sites": {"Co": {"Vzz_1e21_V_per_m2": -12.3, "asymmetry": 0.97, "Vzz_axis": "at 59° to its shortest bond (to O)", "isotope": "59Co", "quadrupole_coupling_size_MHz": 125, "highest_NQR_line_MHz": 24.1}, "Ac1": {"Vzz_1e21_V_per_m2": -15.7, "asymmetry": 0.36}, "Ac2": {"Vzz_1e21_V_per_m2": 27.9, "asymmetry": 0.85}, "O1": {"Vzz_1e21_V_per_m2": 2.51, "asymmetry": 0.32, "isotope": "17O", "quadrupole_coupling_size_MHz": 1.55, "highest_NQR_line_MHz": 0.457}, "O2": {"Vzz_1e21_V_per_m2": 3.54, "asymmetry": 0.24, "isotope": "17O", "quadrupole_coupling_size_MHz": 2.19, "highest_NQR_line_MHz": 0.65}, "O3": {"Vzz_1e21_V_per_m2": 4.29, "asymmetry": 0.4, "isotope": "17O", "quadrupole_coupling_size_MHz": 2.65, "highest_NQR_line_MHz": 0.773}, "O4": {"Vzz_1e21_V_per_m2": -1.08, "asymmetry": 0.53, "isotope": "17O", "quadrupole_coupling_size_MHz": 0.666, "highest_NQR_line_MHz": 0.19}}}, "structure": {"cell": {"a": 9.746, "b": 12.212, "c": 5.852}, "sites": [["Co", "4a", 0, 0.1862, 0], ["Ac", "4a", 0, 0.3933, 0.4264], ["Ac", "8b", 0.1966, 0.1108, 0.4638], ["O", "4a", 0, 0.0512, 0.1388], ["O", "4a", 0, 0.2143, 0.6921], ["O", "8b", 0.1485, 0.2579, 0.1637], ["O", "8b", 0.1588, 0.4892, 0.6993]], "relaxed_in": "r²SCAN+U (U = 2.3 eV on Co)", "starting_structure": "a calculated one from the Alexandria database"}, "ground_state": {"method": "r²SCAN+U", "program": "dft", "energy_above_hull_meV_per_atom": 22, "magnetic_order": "ferromagnetic", "kind_of_order_is_decided_in_this_method": false}, "notes_on_the_results": {"notes": ["By Löwdin's projections, Co's d orbitals hold 6.98 electrons, and dxy + dx²−y² − (dxz + dyz)/2 − dz² is −0.45, with z along the axis of Vzz. These counts move charge from anions to cations, so they compare only between sites with like neighbours, and to about 0.03 electron. A positive imbalance makes Vzz more positive, but uneven p orbitals, which aren't counted, often outweigh it.", "Where the asymmetry is near 1, Vzz's sign and axis say little.", "The remaining notes are on the crystal's structure and ground state.", "The magnetic order is undecided, since the lowest states are too close to rank with confidence.", "The electrons with a U may settle in several states, and this is the lowest that a search found in this cell."]}, "run_times": {"this_property": ["r²SCAN+U single point with electric field gradients (20 atoms, 128 k-points, spin-polarised): 2.1 min on 16 vCPUs (Intel Xeon).", "r²SCAN+U single point (20 atoms, 128 k-points, spin-polarised): 2.0 min on 16 vCPUs (Intel Xeon).", "Together these used 66 vCPU-minutes."]}}